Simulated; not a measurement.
{"formula": "K2Pt(NO2)3Cl3", "space_group": "P2_1/m", "property": "effective masses", "method": {"name": "r²SCAN without spin–orbit coupling or phonons, as the bare bands' conductivity masses, averaged over each edge's carriers at 300 K", "program": "The DFT code and BoltzTraP2 26.3.1"}, "notes": ["A carrier's mass is the harmonic mean over directions.", "The distance to the next band is the least at one k-point, among the states within 0.1 eV of the edge.", "Coordinates of k are in the reciprocal axes of the conventional cell.", "The remaining notes are on the crystal's structure and ground state.", "In our tests on compounds of Rh, Ir, Pd, Pt or Au with oxygen or a halogen, the gap in r²SCAN was typically 30 to 50% narrower than HSE06's, which may itself be too wide."], "caution": "Some of these results are doubtful; see the notes after them.", "structure": {"cell": {"a": 6.545, "b": 7.608, "c": 10.96, "beta": 100.12}, "sites": [["K", "2e", 0.1193, 0.25, 0.1151], ["K", "2e", 0.7048, 0.25, 0.463], ["Pt", "2e", 0.393, 0.25, 0.755], ["N", "2e", 0.5726, 0.25, 0.9316], ["N", "4f", 0.1995, 0.0559, 0.8005], ["Cl", "2e", 0.2058, 0.25, 0.5477], ["Cl", "4f", 0.3867, 0.5273, 0.3027], ["O", "2e", 0.4917, 0.25, 0.0237], ["O", "2e", 0.7589, 0.25, 0.9348], ["O", "4f", 0.1411, 0.0628, 0.9], ["O", "4f", 0.1477, 0.5611, 0.7255]], "relaxed_in": "r²SCAN", "starting_structure": "a calculated one from the Materials Project"}, "values": {"electron_mass_mₑ": 2.8, "electron_masses_by_direction_mₑ": {"along b": 2.0, "at 21° from a": 3.4, "at 2° from [101]": 3.9}, "electron_density_of_states_mass_mₑ": 4.7, "effective_density_of_conduction_states_at_300_K_per_cm3": 2.5e+20, "conduction_bottom_at": "zone-boundary point k = (0, 0.5, 0.5)", "distance_to_the_next_conduction_band_eV": 0.0, "hole_mass_mₑ": 15, "hole_masses_by_direction_mₑ": {"at 5° from c": 12, "along b": 13, "at 5° from the normal to the bc plane": 31}, "hole_density_of_states_mass_mₑ": 19, "effective_density_of_valence_states_at_300_K_per_cm3": 2e+21, "valence_top_at": "Γ", "distance_to_the_next_valence_band_eV": 0.0}, "ground_state": {"method": "r²SCAN", "program": "dft", "energy_above_hull_meV_per_atom": 5, "magnetic_order": "none"}, "notes_on_the_results": {"notes": ["Two bands meet at the conduction bottom.", "HSE06 puts the valence top near k = (0.31, 0.4, −0.34), so the holes' masses may differ from these."], "on_the_method": {"known_error": "We have no test on bands as narrow as its holes', whose masses depend strongly on the functional, and whose real carriers often hop as small polarons."}}, "run_times": {"this_property": ["r²SCAN single point with band energies, 5 runs (30 atoms, 24 k-points): from 14 s (bands at 33 k-points) to 43 s (bands at 320 k-points) on 16 vCPUs (AMD EPYC), summing to 2.9 min.", "r²SCAN single point with band energies (30 atoms, 24 k-points, bands at 1 k-point): 16 s on 4 vCPUs (AMD EPYC).", "BoltzTraP2, band interpolation and Boltzmann transport (30 atoms, 18 bands, 488 irreducible k-points): 5 s on 4 vCPUs (Intel Xeon).", "Together these used 48 vCPU-minutes."]}}